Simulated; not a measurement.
{"formula": "KAg3O2", "space_group": "Ibam", "property": "orbital make-up of the electronic states", "method": {"name": "r²SCAN, with Löwdin's projections of the states", "program": "our DFT code", "known_error": "In our tests on 61 crystals, our DFT code and VASP agreed within 0.05 eV on a centre and 1 point on a share nine times in ten, but another choice of orbitals often changes a share by 10 to 60% of itself, and typically moves a centre by 0.1 eV, or by 0.3 for an early metal's d and 0.7 for a metal's p."}, "notes": ["Our DFT code projects the states on free atoms' orbitals, made orthogonal by Löwdin's method, and our own script averages over energy, so counts and shares are approximate.", "A shell's centre is the mean energy of the middle 80% of its filled states, over all its element's atoms, and its marks are the means around their 10% and 90% points. Its count includes its share of the bonds, so a formally empty shell has one too.", "What a shell has below the lowest energy that is counted, as in the 2s bands of N, O and F, is left out, so its count can be short.", "Energies are from the valence-band top, and states are counted down to −12 eV, or −17 for K 3p. A shell may have gaps between its marks, so its centre is a mean and needn't be a level. Weight in a distant band can pull a mark far out, and the centre too.", "The shares of the highest filled and the lowest empty state are means over any states that are degenerate with them. Those within 0.3 eV can differ, since a flatter band nearby can outweigh that state.", "The remaining notes are on the crystal's structure and ground state.", "r²SCAN puts Cu's and Ag's filled d levels too high, so such a compound's gap is typically 0.8 to 1.5 eV too narrow, and can close."], "caution": "Some of these results are doubtful; see the notes after them.", "values": {"filled_shells": {"K 3p": {"electrons_per_atom": 5.9, "centre_eV": -13.4, "lower_mark_eV": -13.8, "upper_mark_eV": -13.1}, "Ag 4d": {"electrons_per_atom": 9.7, "centre_eV": -3.54, "lower_mark_eV": -5.0, "upper_mark_eV": -1.8}, "O 2p": {"electrons_per_atom": 5.1, "centre_eV": -3.3, "lower_mark_eV": -5.8, "upper_mark_eV": -1.0}}, "shares_within_0.3_eV_of_the_valence_band_top_percent": {"Ag 4d": 46, "O 2p": 42, "the rest": 12}, "shares_within_0.3_eV_of_the_conduction_band_bottom_percent": {"Ag 4d": 28, "O 2p": 22, "the rest": 51}, "shares_of_the_highest_filled_state_percent": {"Ag 4d": 46, "O 2p": 43, "the rest": 11}, "shares_of_the_lowest_empty_state_percent": {"Ag 4d": 31, "O 2p": 23, "the rest": 46}}, "structure": {"cell": {"a": 6.347, "b": 11.073, "c": 6.185}, "sites": [["K", "4a", 0, 0, 0.25], ["Ag", "4d", 0.5, 0, 0], ["Ag", "8e", 0.25, 0.25, 0.25], ["O", "8j", 0.2491, 0.1238, 0]], "relaxed_in": "r²SCAN", "starting_structure": "a calculated one from the Alexandria database"}, "ground_state": {"method": "r²SCAN", "program": "our DFT code", "energy_above_hull_meV_per_atom": 16, "magnetic_order": "none"}, "notes_on_the_results": {"notes": ["The highest energy at which K 3p holds most of the states is −12.81 eV, and the next band begins 6.40 eV above that.", "The rest of the states lies in shells that aren't named, such as most elements' outer s, or in no orbital, as between the atoms. At the conduction-band bottom it is so large that the named shells are a poor description. Most metals' empty p shells aren't projected on, so their neighbours' counts and shares take in part of that weight."]}, "run_times": {"this_property": ["Our DFT code, r²SCAN single point with density of states (12 atoms, 6×6×6 k-mesh, 11×11×11 k-mesh for the density of states): 42 s on 16 vCPUs (Intel Xeon)."]}}